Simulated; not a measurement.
{"formula": "Rb2Be2Si2O7", "space_group": "Pnn2", "property": "band gap under pressure", "method": {"name": "r²SCAN, from cells of slightly less and more volume with the shape and atoms relaxed, at 0 K", "program": "dft", "known_error": "In our tests of r²SCAN on nine mostly stiff crystals without moments, the gap's dE/d ln V was on average 1.0 eV from the measured one and its dE/dP 7 meV per GPa, though a soft crystal's error per GPa can be many times that."}, "notes": ["The remaining notes are on the crystal's structure and ground state.", "The gap in r²SCAN is typically 20 to 30% too narrow, by our tests."], "values": {"gap_slope_with_pressure_meV_per_GPa": 107, "gap_slope_with_log_volume_eV": -5.38, "least_direct_gap_slope_with_log_volume_eV": -5.38, "hydrostatic_bulk_modulus_GPa": 50.1}, "structure": {"cell": {"a": 5.146, "b": 8.307, "c": 8.917}, "sites": [["Rb", "2a", 0, 0, 0], ["Rb", "2b", 0, 0.5, 0.0518], ["Be", "4c", 0.0026, 0.257, 0.6869], ["Si", "4c", 0.0022, 0.1976, 0.3561], ["O", "2a", 0, 0, 0.3665], ["O", "4c", 0.0765, 0.2634, 0.5208], ["O", "4c", 0.215, 0.2461, 0.8064], ["O", "4c", 0.2166, 0.2499, 0.2334]], "relaxed_in": "r²SCAN", "starting_structure": "a calculated one from the Materials Project"}, "ground_state": {"method": "r²SCAN", "program": "dft", "energy_above_hull_meV_per_atom": 2, "band_gap_eV": 5.1, "magnetic_order": "none"}, "notes_on_the_results": {"notes": ["With 2% less and more volume (steps of 0.02 in ln V), and the shape and atoms relaxed, the pressure changes by +1.04 and −0.97 GPa, which is a bulk modulus of 50.1 GPa. Each 1% of volume changes a by 0.13%, b by 0.71% and c by 0.16%.", "The r²SCAN gap changes by +105 meV when squeezed and by −110 meV when stretched, so dE/d ln V is −5.38 eV and dE/dP is 107.3 meV per GPa.", "The gap stays direct, so the least direct gap has nearly the same slope."]}, "run_times": {"this_property": ["r²SCAN relaxation in a fixed cell, 6 runs (26 atoms, 108 k-points): from 20 s (2 steps) to 55 s (6 steps) on 16 vCPUs (AMD EPYC), summing to 3.7 min.", "r²SCAN single point with band energies, 3 runs (26 atoms, 24 k-points, bands at 46 k-points): 16 to 21 s each on 16 vCPUs (AMD EPYC), summing to 54 s.", "Together these used 74 vCPU-minutes."]}}